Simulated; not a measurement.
{"formula": "BeCl2·4H2O", "space_group": "P2_1/c", "property": "orbital make-up of the electronic states", "method": {"name": "r²SCAN+rVV10, with Löwdin's projections of the states", "program": "our DFT code", "known_error": "In our tests on 61 crystals, our DFT code and VASP agreed within 0.05 eV on a centre and 1 point on a share nine times in ten, but another choice of orbitals often changes a share by 10 to 60% of itself, and typically moves a centre by 0.1 eV, or by 0.3 for an early metal's d and 0.7 for a metal's p."}, "notes": ["Our DFT code projects the states on free atoms' orbitals, made orthogonal by Löwdin's method, and our own script averages over energy, so counts and shares are approximate.", "A shell's centre is the mean energy of the middle 80% of its filled states, over all its element's atoms, and its marks are the means around their 10% and 90% points. Its count includes its share of the bonds, so a formally empty shell has one too.", "What a shell has below the lowest energy that is counted, as in the 2s bands of N, O and F, is left out, so its count can be short.", "Energies are from the valence-band top, and states are counted down to −12 eV. A shell may have gaps between its marks, so its centre is a mean and needn't be a level. Weight in a distant band can pull a mark far out, and the centre too.", "The shares of the highest filled and the lowest empty state are means over any states that are degenerate with them. Those within 0.3 eV can differ, since a flatter band nearby can outweigh that state.", "The remaining notes are on the crystal's structure and ground state.", "In a crystal of molecules, the gap in r²SCAN+rVV10 was typically 35 to 45% narrower than by G₀W₀ in our tests."], "caution": "Some of these results are doubtful; see the notes after them.", "structure": {"cell": {"a": 6.551, "b": 12.863, "c": 7.801, "beta": 103.56}, "sites": [["Be", "4e", 0.1838, 0.0972, 0.2557], ["O", "4e", 0.0376, 0.5945, 0.3898], ["O", "4e", 0.1461, 0.144, 0.4372], ["O", "4e", 0.2855, 0.5175, 0.786], ["O", "4e", 0.339, 0.1716, 0.176], ["H", "4e", 0.004, 0.1675, 0.4433], ["H", "4e", 0.1179, 0.6584, 0.4307], ["H", "4e", 0.1381, 0.5395, 0.3756], ["H", "4e", 0.2195, 0.124, 0.558], ["H", "4e", 0.2595, 0.5752, 0.8611], ["H", "4e", 0.3601, 0.1547, 0.0583], ["H", "4e", 0.4132, 0.5354, 0.7446], ["H", "4e", 0.4725, 0.1933, 0.2546], ["Cl", "4e", 0.2787, 0.7073, 0.0177], ["Cl", "4e", 0.3183, 0.0762, 0.8148]], "relaxed_in": "r²SCAN+rVV10", "starting_structure": "a calculated one from the Materials Project"}, "values": {"filled_shells": {"O 2p": {"electrons_per_atom": 5.0, "centre_eV": -4.57, "lower_mark_eV": -7.6, "upper_mark_eV": -1.4}, "H 1s": {"electrons_per_atom": 0.4, "centre_eV": -6.86, "lower_mark_eV": -7.8, "upper_mark_eV": -3.2}, "Cl 3p": {"electrons_per_atom": 5.6, "centre_eV": -0.48, "lower_mark_eV": -1.3, "upper_mark_eV": -0.1}}, "shares_within_0.3_eV_of_the_valence_band_top_percent": {"Cl 3p": 91, "O 2p": 7, "H 1s": 1, "the rest": 1}, "shares_within_0.3_eV_of_the_conduction_band_bottom_percent": {"H 1s": 49, "O 2p": 2, "Cl 3p": 1, "the rest": 48}, "shares_of_the_highest_filled_state_percent": {"Cl 3p": 92, "O 2p": 7, "H 1s": 1}, "shares_of_the_lowest_empty_state_percent": {"H 1s": 52, "O 2p": 1, "the rest": 46}}, "ground_state": {"method": "r²SCAN+rVV10", "program": "our DFT code", "energy_above_hull_meV_per_atom": 0, "magnetic_order": "none"}, "notes_on_the_results": {"notes": ["The rest of the states lies in shells that aren't named, such as most elements' outer s, or in no orbital, as between the atoms. At the conduction-band bottom it is so large that the named shells are a poor description."]}, "run_times": {"this_property": ["Our DFT code, r²SCAN+rVV10 single point with density of states (60 atoms, 48 k-points, 360-point k-mesh for the density of states): 82 s on 16 vCPUs (AMD EPYC)."]}}